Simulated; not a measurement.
{"formula": "Ba2Ni2Rh", "space_group": "R-3m", "property": "magnetic moments under pressure", "method": {"name": "r²SCAN+rVV10, from cells of slightly less and more volume with the shape and atoms relaxed, at 0 K", "program": "dft", "known_error": "In our tests of r²SCAN on three strongly magnetic metals, the net moment's fall with pressure was within 12% of the measured one in two of them, but three times too small in YFe₂, and in 29 crystals whose d ln m/d ln V was 1 or more, another meta-GGA found no magnetic order in half, and typically differed by a factor of two in the rest."}, "notes": ["Its molecules, chains or layers are only weakly bound to one another, so the modulus, and any slope per GPa, is rough."], "caution": "The crystal's structure or ground state is in some doubt; see the notes after the results.", "structure": {"cell": {"a": 4.243, "c": 27.148}, "sites": [["Ba", "6c", 0, 0, 0.4233], ["Ni", "6c", 0, 0, 0.3218], ["Rh", "3a", 0, 0, 0]], "relaxed_in": "r²SCAN+rVV10", "starting_structure": "a calculated one from the Alexandria database"}, "values": {"log_moment_slope_with_log_volume": -1.44, "hydrostatic_bulk_modulus_GPa": 27.5}, "ground_state": {"method": "r²SCAN+rVV10", "program": "dft", "energy_above_hull_meV_per_atom": 18, "magnetic_order": "ferromagnetic", "kind_of_order_is_decided_in_this_method": false}, "notes_on_the_results": {"notes": ["With 2% less and more volume (steps of 0.02 in ln V), and the shape and atoms relaxed, in the same magnetic order, the pressure changes by +0.58 and −0.51 GPa, which is a bulk modulus of 27.5 GPa. Each 1% of volume changes a by 0.15% and c by 0.70%.", "The integral of the spin density's size, which is 0.17 μB per atom, changes by +2.73% when squeezed and by −3.03% when stretched, so d ln m/d ln V is −1.44. The net moment changes by +0.022 and −0.024 μB per formula unit.", "The remaining notes are on the crystal's structure and ground state.", "The magnetic order is undecided, since no order with opposed spins was tried. DFT often gives a metal weak moments that the real one lacks, so this one's may not be real."]}, "run_times": {"this_property": ["r²SCAN+rVV10 relaxation in a fixed cell, 5 runs (5 atoms, 722 k-points, spin-polarised): from 16 s (3 steps) to 25 s (4 steps) on 16 vCPUs (AMD EPYC), summing to 1.7 min."]}}